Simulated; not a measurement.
{"material": "amorphous SiO₂/largely crystalline HfO₂ with an oxide layer of 75% Y and 25% La", "family": "dipole layers between amorphous silica and largely crystalline hafnia", "design": {"dopant": "Y", "codopant": "La", "share": 25}, "added_cations_1e14_per_cm2": {"La": 1.81, "Y": 5.44}, "method": "Learned potentials made this structure. NEP89 quenched the two films, and PET-MAD relaxed them, and then, with every mass set to 25 u, melted the middle of the stack at 5000 K, held it at 3200 K for 4.5 ps, cooled it to 1400 K in 9 ps and then to 100 K, and relaxed it. r²SCAN at 500 eV (PAW, Γ point, dipole correction) then relaxed it for up to 12 steps, towards 0.12 eV/Å. Atoms tagged 0 stayed where the potentials put them, and those tagged 2 moved as one body. The undoped stacks' and crystalline oxides' values were calculated beforehand in the DFT code, with the same PAW files. A threshold shift is the vacuum step of a blank, which is the same stack with a layer of HfO₂, less this stack's.", "check_against_measurements": "This method missed its check: for six elements, differences between mean shifts were 0.32 V off, where 0.25 was allowed and predicting no change gives 0.44. That supports a large change's direction, and not its size. The other quantities are unchecked. Measured with Y alone, in other stacks: −0.14 V for 0.1 nm of its oxide, and −0.22 V for 0.7 nm (Zheng et al., IEEE Transactions on Electron Devices, 2022).", "limits": "There is no silicon channel, gate metal or fixed charge, and the layer was put at the interface by hand. The potentials have no explicit long-range electrostatics. PET-MAD's energies favour large dipoles more than r²SCAN's do, so it probably exaggerates differences between layers. The slab's free faces can set its gap. The melt's height is fixed by an assumed volume for each oxide, which the added thickness mostly repeats.", "note": "This is one small glass. Its step scatters from glass to glass by 0.6 to 1.2 V, depending on the layer, so only the mean of many is a prediction. A state's shares are as the DFT code divides it among the atoms, and another division would give other shares.", "zero_of_the_shifts": "The blank only adds HfO₂ to HfO₂, which should shift nothing, yet its vacuum step lies 0.26 ± 0.05 V from that of the stack with no layer, for an unknown cause. So the zero of these shifts is unsure by about that much, and those from the blank were mostly more negative than the measured ones.", "threshold_shift_of_all_cells_V": {"mean": -0.357, "standard_error": 0.072, "cells": 128, "mean_from_the_stack_with_no_layer": -0.092}, "r2SCAN": {"vacuum_step_hafnia_less_silica_eV": -1.932, "slab_gap_eV": 3.971, "highest_filled_state_shares": {"Si": 0.02, "O": 0.96, "Hf": 0.0, "Y": 0.02, "La": 0.01}, "lowest_empty_state_shares": {"Si": 0.0, "O": 0.39, "Hf": 0.6, "Y": 0.0, "La": 0.0}, "threshold_shift_V": 0.079, "largest_force_left_eV_per_angstrom": 0.105, "dopants": {"La": {"effective_coordination_number": 5.75, "oxygen_bond_angstrom": 2.46, "share_of_its_oxygens_on_Si": 0.36, "share_of_its_oxygens_on_Hf": 0.71}, "Y": {"effective_coordination_number": 5.63, "oxygen_bond_angstrom": 2.313, "share_of_its_oxygens_on_Si": 0.39, "share_of_its_oxygens_on_Hf": 0.71}}, "Si_O_Si_bridges": 41, "oxygens_on_one_Si": 14, "O_O_bonds": 0}, "structure_from_the_learned_potentials": {"cell_angstrom": [10.5, 10.5, 29.0], "elements": "Si Si Si O O O O O Si O O O O O O O O O Si O Si O O O Si O O O O O Si O Si O O Si Si O Si Si Si O O O Si O O O Si O O Si O Si Si O O O O O O O O Si O O O Si Si O Si Si Hf O O Hf Hf O Hf O O O O O O Hf O Hf O Hf Hf O O Hf Hf O O O O Hf O O Hf O O O O Hf Hf Hf O Hf O O O O O Hf O O O O O Hf O Hf Hf O Hf O O O Hf O Hf O O O O O Hf O O O O O Y O O Y O La O O Y O O Y La O Y O O Y", "tags": "10100011001001011011010010101011010110001111011001101101000110010101100012212221222112122222121212221112112111221111212111212122111122222121112111111111111111111111", "positions_angstrom": [[5.644, 10.29, 13.142], [5.356, 6.507, 5.758], [5.681, 1.32, 9.008], [4.18, 5.397, 5.597], [1.628, 4.806, 5.525], [1.114, 8.47, 7.692], [6.25, 0.59, 15.892], [5.413, 5.221, 12.401], [8.049, 5.33, 5.97], [6.78, 2.412, 8.423], [4.765, 3.476, 17.962], [6.089, 2.103, 5.906], [2.906, 4.525, 7.821], [4.319, 0.544, 13.735], [0.042, 10.028, 5.893], [10.366, 4.503, 11.925], [2.704, 5.949, 15.407], [6.75, 5.894, 5.165], [2.823, 5.582, 9.076], [5.256, 9.923, 11.601], [1.043, 8.726, 6.1], [5.397, 8.057, 9.689], [2.514, 9.02, 5.541], [9.442, 9.755, 8.226], [0.784, 1.89, 9.297], [4.476, 9.098, 7.444], [5.899, 8.789, 13.844], [7.927, 3.803, 6.478], [2.548, 0.63, 11.567], [8.487, 1.21, 6.675], [0.058, 4.655, 10.33], [2.382, 2.11, 9.52], [0.017, 8.71, 8.85], [10.313, 2.279, 13.538], [3.513, 2.834, 5.884], [3.338, 1.904, 10.819], [10.138, 3.864, 13.407], [0.571, 7.324, 5.439], [4.574, 1.642, 6.257], [4.758, 7.742, 8.278], [4.922, 0.025, 16.594], [0.214, 0.984, 10.524], [6.452, 10.427, 9.393], [3.364, 0.38, 16.289], [0.358, 5.767, 5.878], [0.111, 3.292, 9.522], [0.872, 9.117, 10.222], [5.62, 6.753, 7.341], [9.351, 6.058, 8.404], [1.37, 5.544, 9.885], [9.13, 5.163, 9.716], [4.083, 9.208, 5.863], [3.86, 5.124, 10.243], [3.999, 4.752, 11.828], [9.804, 0.37, 7.097], [9.638, 7.443, 9.163], [4.896, 7.964, 5.139], [0.142, 5.61, 7.499], [4.504, 1.344, 7.862], [7.308, 8.344, 11.33], [3.418, 3.133, 11.928], [0.369, 1.413, 7.802], [4.37, 0.25, 5.44], [1.91, 5.908, 13.951], [9.456, 5.36, 5.143], [0.712, 9.953, 12.852], [3.315, 7.041, 8.444], [1.061, 10.336, 11.312], [6.224, 9.202, 10.513], [8.207, 6.273, 7.29], [3.06, 4.377, 6.198], [7.349, 2.369, 6.887], [6.119, 7.667, 18.442], [9.896, 5.161, 23.805], [6.399, 7.968, 23.86], [8.126, 10.201, 19.648], [1.149, 9.119, 23.429], [9.898, 10.411, 23.806], [8.147, 3.868, 23.434], [2.656, 3.246, 16.132], [1.148, 7.649, 22.039], [1.146, 5.125, 21.847], [2.896, 5.161, 23.801], [0.986, 0.856, 18.083], [8.123, 1.003, 18.052], [2.898, 1.286, 22.331], [8.686, 4.23, 14.095], [8.15, 9.118, 23.434], [6.395, 2.718, 23.861], [6.397, 1.282, 22.336], [1.147, 3.869, 23.429], [8.145, 2.398, 22.047], [2.955, 3.714, 19.8], [2.898, 6.535, 22.331], [7.987, 5.132, 19.71], [4.656, 10.374, 21.848], [6.447, 1.118, 20.17], [2.899, 7.971, 23.856], [4.653, 5.126, 21.849], [4.648, 3.869, 23.431], [1.54, 8.613, 18.705], [2.962, 6.241, 20.234], [0.99, 10.179, 19.722], [8.148, 7.648, 22.045], [7.62, 6.033, 17.913], [6.393, 5.908, 15.244], [8.147, 5.122, 21.85], [0.966, 4.46, 16.488], [10.369, 8.65, 14.312], [9.88, 2.095, 18.134], [4.65, 7.65, 22.042], [9.895, 1.283, 22.333], [2.917, 0.684, 20.073], [9.916, 5.938, 20.005], [9.977, 2.905, 16.301], [6.299, 6.388, 20.139], [8.147, 10.373, 21.851], [6.581, 2.474, 18.398], [6.397, 5.159, 23.808], [9.855, 1.109, 20.158], [4.641, 6.146, 17.853], [8.5, 3.442, 18.823], [1.146, 10.374, 21.847], [7.999, 5.0, 15.936], [9.901, 7.971, 23.857], [4.777, 10.207, 19.835], [4.651, 9.119, 23.431], [1.145, 2.398, 22.04], [1.398, 5.071, 19.734], [5.169, 8.879, 16.699], [7.771, 8.707, 17.745], [9.732, 9.057, 19.736], [6.399, 6.533, 22.335], [4.648, 2.4, 22.041], [9.897, 6.534, 22.332], [6.398, 10.409, 23.81], [2.899, 10.412, 23.799], [2.868, 5.49, 12.745], [2.896, 2.721, 23.855], [4.245, 8.541, 18.982], [4.569, 4.921, 19.639], [5.013, 0.817, 18.106], [9.898, 2.721, 23.858], [6.5, 9.037, 19.939], [9.852, 5.687, 16.373], [0.843, 8.417, 16.015], [8.366, 1.674, 14.66], [0.841, 3.556, 18.407], [9.211, 10.234, 15.133], [7.318, 9.14, 15.534], [4.866, 1.8, 10.327], [9.997, 7.598, 17.835], [6.982, 3.371, 16.48], [8.59, 7.678, 14.328], [6.795, 6.964, 12.966], [7.0, 0.665, 13.337], [6.318, 3.852, 19.886], [4.639, 4.734, 16.136], [2.384, 1.274, 14.247], [1.565, 5.944, 17.875], [2.877, 7.78, 17.282], [1.002, 7.141, 13.567], [0.892, 4.576, 14.28], [2.899, 2.119, 18.109]]}, "structure_after_r2SCAN": {"cell_angstrom": [10.5, 10.5, 29.0], "elements": "Si Si Si O O O O O Si O O O O O O O O O Si O Si O O O Si O O O O O Si O Si O O Si Si O Si Si Si O O O Si O O O Si O O Si O Si Si O O O O O O O O Si O O O Si Si O Si Si Hf O O Hf Hf O Hf O O O O O O Hf O Hf O Hf Hf O O Hf Hf O O O O Hf O O Hf O O O O Hf Hf Hf O Hf O O O O O Hf O O O O O Hf O Hf Hf O Hf O O O Hf O Hf O O O O O Hf O O O O O Y O O Y O La O O Y O O Y La O Y O O Y", "tags": "10100011001001011011010010101011010110001111011001101101000110010101100012212221222112122222121212221112112111221111212111212122111122222121112111111111111111111111", "positions_angstrom": [[5.671, 10.319, 13.0], [5.356, 6.507, 5.758], [5.698, 1.31, 8.984], [4.18, 5.397, 5.597], [1.628, 4.806, 5.525], [1.114, 8.47, 7.692], [6.248, 0.67, 15.681], [5.405, 5.18, 12.394], [8.049, 5.33, 5.97], [6.78, 2.412, 8.423], [4.768, 3.513, 17.669], [6.089, 2.103, 5.906], [2.906, 4.525, 7.821], [4.391, 0.638, 13.577], [0.042, 10.028, 5.893], [10.425, 4.548, 11.816], [2.727, 6.016, 15.184], [6.75, 5.894, 5.165], [2.849, 5.586, 9.054], [5.26, 9.908, 11.483], [1.043, 8.726, 6.1], [5.426, 8.032, 9.675], [2.514, 9.02, 5.541], [9.442, 9.755, 8.226], [0.827, 1.918, 9.26], [4.476, 9.098, 7.444], [5.897, 8.822, 13.717], [7.927, 3.803, 6.478], [2.594, 0.62, 11.481], [8.487, 1.21, 6.675], [0.104, 4.689, 10.239], [2.43, 2.11, 9.461], [0.017, 8.71, 8.85], [10.344, 2.311, 13.358], [3.513, 2.834, 5.884], [3.375, 1.904, 10.76], [10.162, 3.893, 13.257], [0.571, 7.324, 5.439], [4.574, 1.642, 6.257], [4.758, 7.742, 8.278], [4.923, 0.059, 16.348], [0.245, 1.043, 10.502], [6.485, 10.417, 9.311], [3.353, 0.361, 16.066], [0.358, 5.767, 5.878], [0.203, 3.346, 9.417], [0.876, 9.144, 10.196], [5.62, 6.753, 7.341], [9.351, 6.058, 8.404], [1.404, 5.602, 9.85], [9.131, 5.135, 9.685], [4.083, 9.208, 5.863], [3.923, 5.084, 10.167], [4.017, 4.733, 11.751], [9.804, 0.37, 7.097], [9.649, 7.435, 9.176], [4.896, 7.964, 5.139], [0.142, 5.61, 7.499], [4.504, 1.344, 7.862], [7.37, 8.378, 11.248], [3.422, 3.128, 11.876], [0.369, 1.413, 7.802], [4.37, 0.25, 5.44], [1.902, 5.964, 13.753], [9.456, 5.36, 5.143], [0.757, 10.013, 12.788], [3.315, 7.041, 8.444], [1.091, 10.374, 11.247], [6.271, 9.204, 10.431], [8.207, 6.273, 7.29], [3.06, 4.377, 6.198], [7.349, 2.369, 6.887], [6.113, 7.709, 18.185], [9.892, 5.175, 23.512], [6.396, 7.982, 23.568], [8.108, 10.217, 19.344], [1.146, 9.133, 23.137], [9.894, 10.425, 23.514], [8.143, 3.883, 23.141], [2.653, 3.267, 15.874], [1.144, 7.664, 21.746], [1.142, 5.139, 21.554], [2.893, 5.176, 23.508], [0.993, 0.869, 17.794], [8.122, 1.034, 17.75], [2.894, 1.3, 22.038], [8.699, 4.266, 13.897], [8.146, 9.132, 23.141], [6.391, 2.733, 23.569], [6.393, 1.296, 22.043], [1.143, 3.884, 23.136], [8.142, 2.412, 21.755], [2.975, 3.731, 19.522], [2.895, 6.55, 22.038], [7.982, 5.146, 19.428], [4.652, 10.389, 21.556], [6.452, 1.144, 19.881], [2.895, 7.986, 23.564], [4.649, 5.14, 21.556], [4.644, 3.883, 23.138], [1.549, 8.618, 18.487], [2.971, 6.255, 19.949], [0.993, 10.209, 19.436], [8.145, 7.662, 21.752], [7.624, 6.088, 17.655], [6.407, 5.98, 15.025], [8.143, 5.136, 21.558], [0.963, 4.475, 16.271], [10.375, 8.688, 14.16], [9.882, 2.102, 17.865], [4.646, 7.664, 21.75], [9.892, 1.297, 22.041], [2.91, 0.719, 19.801], [9.913, 5.954, 19.728], [10.002, 2.921, 16.049], [6.292, 6.408, 19.862], [8.143, 10.387, 21.558], [6.58, 2.505, 18.095], [6.393, 5.174, 23.515], [9.849, 1.151, 19.871], [4.657, 6.181, 17.574], [8.502, 3.482, 18.515], [1.142, 10.389, 21.554], [8.006, 5.062, 15.714], [9.897, 7.985, 23.564], [4.766, 10.235, 19.553], [4.648, 9.133, 23.139], [1.142, 2.412, 21.747], [1.41, 5.08, 19.464], [5.218, 8.928, 16.478], [7.795, 8.763, 17.548], [9.734, 9.111, 19.492], [6.395, 6.547, 22.042], [4.644, 2.414, 21.749], [9.893, 6.548, 22.04], [6.394, 10.423, 23.517], [2.895, 10.426, 23.507], [2.848, 5.527, 12.552], [2.892, 2.736, 23.562], [4.23, 8.572, 18.72], [4.574, 4.948, 19.341], [4.994, 0.862, 17.848], [9.894, 2.735, 23.566], [6.478, 9.066, 19.686], [9.865, 5.694, 16.165], [0.858, 8.411, 15.829], [8.386, 1.726, 14.445], [0.842, 3.555, 18.176], [9.252, 10.296, 14.963], [7.36, 9.226, 15.35], [4.914, 1.797, 10.316], [9.999, 7.59, 17.646], [6.987, 3.42, 16.198], [8.602, 7.706, 14.21], [6.793, 6.984, 12.855], [7.066, 0.631, 13.152], [6.321, 3.876, 19.592], [4.66, 4.774, 15.838], [2.398, 1.327, 14.071], [1.578, 5.956, 17.63], [2.868, 7.806, 17.021], [0.991, 7.189, 13.359], [0.901, 4.631, 14.114], [2.903, 2.146, 17.85]]}, "run_times": ["melt and quench of 2 cells with the learned potential PET-MAD, 64 runs (164 atoms): 2,254 to 5,238 s each on 4 vCPUs (AMD EPYC, Intel Xeon).", "r²SCAN relaxation, 128 runs (164 atoms): 128 to 759 s each on 16 vCPUs (AMD EPYC, Intel Xeon).", "HSE06 single point, 4 runs (164 atoms): 476 to 512 s each on 16 vCPUs (AMD EPYC)."]}